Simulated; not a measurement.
{"formula": "CaNb(PO4)2", "space_group": "C2/m", "property": "relaxed structure and formation energy", "method": {"name": "r²SCAN", "program": "dft", "known_error": "On oxides and halides in our tests, it missed measured formation enthalpies by 0.07 eV per atom and volumes by 1% on average. Its competing phases and elements may have used one too. Put on one zero, their energies agreed within 0.13 meV per atom in nine of ten, but about one magnetic run in fifty ended in another state."}, "notes": ["A learned potential took the relaxation's first steps, and DFT finished it. No distortion of lower symmetry was looked for, except any that an order of spins or orbitals brings, so the crystal may be unstable against one.", "The hull is built from a list of measured and predicted phases of these elements, in the same method. Most of those were relaxed by a learned potential and then loosely by DFT, which in a few left the potential's cell as it was.", "In our tests the cohesive energies of 22 transition metals missed by 0.4 eV per atom on average, and a compound carries its elements' errors in proportion.", "A label such as O1 counts that element's sites, in the structure's order.", "Through its 6 O, Ca shares edges with 2 Nb, and corners with 6 P. Through its 6 O, Nb shares edges with 2 Ca, and corners with 6 P. Through its 4 O, P shares corners with 3 Ca and 3 Nb.", "The formation energy is relative to fcc Ca, bcc Nb, black P (measured enthalpies usually start from red P or else from white P, which lies higher) and O₂ molecules.", "Our list of phases has no other structure of this formula, so none was compared.", "Its gap is called direct or indirect in the zone of the magnetic cell, which is twice as large as the crystal's primitive cell and folds its bands.", "r²SCAN can choose the wrong magnetic order, or give one to a crystal that really has none."], "caution": "Some of these results are doubtful; see the notes after them.", "values": {"formation_energy_eV_per_atom": -2.761, "energy_above_hull_meV_per_atom": 48, "cohesive_energy_eV_per_atom": 5.93, "band_gap_eV": 0.99, "gap_is_direct": false, "least_direct_gap_eV": 1.11, "density_g_per_cm3": 3.47, "volume_Å3_per_atom": 12.87, "magnetic_order": "antiferromagnetic", "kind_of_order_is_decided_in_this_method": true, "net_moment_μB_per_formula_unit": 0.0, "dimensions_of_bonding": 3, "is_polar": false, "nearest_neighbours_Å": {"P–O": 1.49, "Nb–O": 1.96, "Ca–O": 2.33}, "neighbours": {"Ca": "6 O (2 at 2.33 and 4 at 2.46 Å) [CaO₆ octahedron, angles 69 to 111°; 4 more O at 3.27 Å]", "Nb": "6 O (2 at 1.96 and 4 at 2.10 Å) [NbO₆ octahedron, angles 83 to 97°]", "P": "4 O (1 at 1.49 and 3 at 1.55 Å)", "O1": "1 P at 1.55 Å and 1 Nb at 1.96 Å (P–O–Nb 141°)", "O2": "1 P at 1.49 Å and 1 Ca at 2.33 Å", "O3": "1 P at 1.55 Å, 1 Nb at 2.10 Å (P–O–Nb 134°) and 1 Ca at 2.46 Å"}, "shortest_distances_of_other_pairs_Å": {"Ca–Nb": 3.57}, "lowest_mixture_of_other_formulas": [{"formula": "NbO(PO4)", "space_group": "P2_1/c", "share_of_atoms": 0.525, "formation_energy_eV_per_atom": -2.694, "structure_is_from": "the Materials Project"}, {"formula": "Ca2P2O7", "space_group": "P4_1", "share_of_atoms": 0.458, "formation_energy_eV_per_atom": -3.003}, {"formula": "NbP", "space_group": "I4_1md", "share_of_atoms": 0.017, "formation_energy_eV_per_atom": -1.107, "structure_is_from": "the Materials Project"}], "energy_above_that_mixture_meV_per_atom": 48}, "structure": {"cell": {"a": 8.114, "b": 5.334, "c": 7.141, "beta": 91.82}, "sites": [["Ca", "2a", 0, 0, 0], ["Nb", "2c", 0, 0, 0.5], ["P", "4i", 0.3591, 0, 0.7352], ["O", "4i", 0.2369, 0, 0.563], ["O", "4i", 0.2766, 0, 0.9193], ["O", "8j", 0.0338, 0.26, 0.2833]], "relaxed_in": "r²SCAN", "before_relaxation": {"source": "a calculated one from the Alexandria database", "space_group": "C2/m", "cell": {"a": 8.274, "b": 5.386, "c": 7.226, "beta": 91.12}, "sites": [["Ca", "2a", 0, 0, 0], ["Nb", "2c", 0, 0, 0.5], ["P", "4i", 0.3547, 0, 0.7344], ["O", "4i", 0.2347, 0, 0.5639], ["O", "4i", 0.2716, 0, 0.918], ["O", "8j", 0.0386, 0.2605, 0.2837]]}}, "notes_on_the_results": {"notes": ["Without a U, the gap in r²SCAN of a compound with moments on an open d shell can be several times too narrow."]}, "run_times": {"relaxation_and_ground_state": ["The learned potential PET-MAD, first guess at the structure, which DFT may not use (12 atoms): 18 s on 4 vCPUs (Intel Xeon).", "r²SCAN single point, 3 runs (12 atoms): from 10 s (128 k-points, light settings) to 16 s (128 k-points, spin-polarised, light settings) on 4 vCPUs (AMD EPYC), summing to 39 s.", "r²SCAN single point, 9 runs (spin-polarised): from 8 s (24 atoms, 64 k-points, light settings) to 23 s (24 atoms, 150 k-points) on 16 vCPUs (AMD EPYC), summing to 2.1 min.", "r²SCAN relaxation (12 atoms, 128 k-points, spin-polarised, 9 steps): 19 s on 16 vCPUs (AMD EPYC).", "r²SCAN single point with band energies, 3 runs (24 atoms, 150 k-points, spin-polarised): from 27 s (bands at 15 k-points) to 62 s (bands at 148 k-points) on 16 vCPUs, summing to 2.1 min.", "Together these used 76 vCPU-minutes."]}}